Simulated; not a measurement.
{"series": "Capture at the levels of W_Hf–Y_Hf in monoclinic HfO₂", "what_changes": "the charge", "about": "These values are gathered from the members' own records, and the series may have further members that aren't given here. A pair of members is compared in the methods that have both. The methods disagree on it if two put it in opposite orders, each by more than any stated margin, and it's otherwise too close to tell if one is within that margin. Signs are counted likewise. A percentage is null where the mean size is within the margin. Agreement between methods doesn't show that they're right.", "quantities": [{"quantity": "the level above the valence band, in eV", "methods_and_checks": ["DFT, in supercells of 120 to 224 sites, with the screened hybrid HSE06, r²SCAN with 1/ε∞ of exact exchange (DD-r²SCAN), the middle-range hybrid HISS and plain r²SCAN. Each has its own band edges and its own curves, along the line between the two charges' minima. A small v is a vacancy. HSE06's levels passed their lab check, missing 55 measured ones, mostly in Si, Ge and GaN, by 0.13 eV on average (10% of the gap), while HISS's and r²SCAN's failed it. HSE06's differences within a host missed by 0.14 eV, nearly their own mean size, its only three in oxides were about 0.4 eV too shallow, and no gate oxide or silicon nitride was checked."], "members": [{"member": "(+1/0)", "HSE06": 3.06, "DD-r²SCAN": 3.39, "HISS": 3.4, "r²SCAN": 2.46}, {"member": "(0/-1)", "HSE06": 3.73, "DD-r²SCAN": 4.02, "HISS": 4.16, "r²SCAN": 3.03}, {"member": "(-1/-2)", "note": "Its own record has further notes.", "HSE06": 5.18, "DD-r²SCAN": 5.55, "HISS": 5.76, "r²SCAN": 4.45}], "agreement": {"margin": 0.03, "all methods": {"on_each_member's_sign": {"agree": 3, "disagree": 0}, "on_each_pair's_order": {"agree": 3, "disagree": 0}}, "DD-r²SCAN against HSE06": {"on_each_member's_sign": {"agree": 3, "disagree": 0}, "on_each_pair's_order": {"agree": 3, "disagree": 0}, "mean_difference": 0.33, "mean_absolute_difference_as_percent_of_the_mean_size": 8.3, "mean_absolute_difference_in_changes_between_members_as_percent_of_their_mean_size": 3.8}, "HISS against HSE06": {"on_each_member's_sign": {"agree": 3, "disagree": 0}, "on_each_pair's_order": {"agree": 3, "disagree": 0}, "mean_difference": 0.45, "mean_absolute_difference_as_percent_of_the_mean_size": 11.3, "mean_absolute_difference_in_changes_between_members_as_percent_of_their_mean_size": 11.3}, "r²SCAN against HSE06": {"on_each_member's_sign": {"agree": 3, "disagree": 0}, "on_each_pair's_order": {"agree": 3, "disagree": 0}, "mean_difference": -0.677, "mean_absolute_difference_as_percent_of_the_mean_size": 17.0, "mean_absolute_difference_in_changes_between_members_as_percent_of_their_mean_size": 6.1}}}, {"quantity": "the mean of the two charges' relaxation energies, in eV", "methods_and_checks": ["DFT, in supercells of 120 to 224 sites, with the screened hybrid HSE06, r²SCAN with 1/ε∞ of exact exchange (DD-r²SCAN), the middle-range hybrid HISS and plain r²SCAN. Each has its own band edges and its own curves, along the line between the two charges' minima. A small v is a vacancy. These missed their lab check: 20 in HSE06, mostly in GaN, were too large by 0.17 eV on average (53% of their mean), as an offset and not a factor, though changes within a host were good to 28%."], "members": [{"member": "(+1/0)", "HSE06": 0.91, "DD-r²SCAN": 0.95, "HISS": 0.99, "r²SCAN": 0.84}, {"member": "(0/-1)", "HSE06": 0.96, "DD-r²SCAN": 1.01, "HISS": 1.04, "r²SCAN": 0.88}, {"member": "(-1/-2)", "note": "Its own record has further notes. HSE06's and r²SCAN's rest on an extended curve.", "HSE06": 1.38, "DD-r²SCAN": 1.43, "HISS": 1.5, "r²SCAN": 1.25}], "agreement": {"margin": 0.03, "all methods": {"on_each_member's_sign": {"agree": 3, "disagree": 0}, "on_each_pair's_order": {"agree": 3, "disagree": 0}}, "DD-r²SCAN against HSE06": {"on_each_member's_sign": {"agree": 3, "disagree": 0}, "on_each_pair's_order": {"agree": 3, "disagree": 0}, "mean_difference": 0.0467, "mean_absolute_difference_as_percent_of_the_mean_size": 4.3, "mean_absolute_difference_in_changes_between_members_as_percent_of_their_mean_size": 2.1}, "HISS against HSE06": {"on_each_member's_sign": {"agree": 3, "disagree": 0}, "on_each_pair's_order": {"agree": 3, "disagree": 0}, "mean_difference": 0.0933, "mean_absolute_difference_as_percent_of_the_mean_size": 8.6, "mean_absolute_difference_in_changes_between_members_as_percent_of_their_mean_size": 8.5}, "r²SCAN against HSE06": {"on_each_member's_sign": {"agree": 3, "disagree": 0}, "on_each_pair's_order": {"agree": 3, "disagree": 0}, "mean_difference": -0.0933, "mean_absolute_difference_as_percent_of_the_mean_size": 8.6, "mean_absolute_difference_in_changes_between_members_as_percent_of_their_mean_size": 12.8}}}, {"quantity": "the classical barrier to capturing an electron, in eV, where the level is in the gap and the curves give one under 2.5", "methods_and_checks": ["DFT, in supercells of 120 to 224 sites, with the screened hybrid HSE06, r²SCAN with 1/ε∞ of exact exchange (DD-r²SCAN), the middle-range hybrid HISS and plain r²SCAN. Each has its own band edges and its own curves, along the line between the two charges' minima. A small v is a vacancy. These missed their lab check: half of 16 in HSE06 were 0.12 to 2.3 eV where the measured activation energy is under 0.09, so a high one doesn't show that the real capture is slow."], "members": [{"member": "(+1/0)", "note": "r²SCAN's rests on an extended curve."}, {"member": "(0/-1)"}, {"member": "(-1/-2)", "note": "Its own record has further notes. r²SCAN's rests on an extended curve.", "DD-r²SCAN": 0.03, "HISS": 0.09}]}, {"quantity": "the classical barrier to capturing a hole, in eV, where the level is in the gap and the curves give one under 2.5", "methods_and_checks": ["DFT, in supercells of 120 to 224 sites, with the screened hybrid HSE06, r²SCAN with 1/ε∞ of exact exchange (DD-r²SCAN), the middle-range hybrid HISS and plain r²SCAN. Each has its own band edges and its own curves, along the line between the two charges' minima. A small v is a vacancy. These missed their lab check: half of 16 in HSE06 were 0.12 to 2.3 eV where the measured activation energy is under 0.09, so a high one doesn't show that the real capture is slow."], "members": [{"member": "(+1/0)"}, {"member": "(0/-1)", "note": "HSE06's and r²SCAN's rest on an extended curve."}, {"member": "(-1/-2)", "note": "Its own record has further notes. HSE06's is over 2.5. r²SCAN's rests on an extended curve."}]}]}